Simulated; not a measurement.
{"formula": "Sc4ZrIn2", "space_group": "P-1", "property": "orbital make-up of the electronic states", "method": {"name": "r²SCAN, with Löwdin's projections of the states", "program": "our DFT code", "known_error": "In our tests on 61 crystals, our DFT code and VASP agreed within 0.05 eV on a centre and 1 point on a share nine times in ten, but another choice of orbitals often changes a share by 10 to 60% of itself, and typically moves a centre by 0.1 eV, or by 0.3 for an early metal's d and 0.7 for a metal's p."}, "notes": ["Our DFT code projects the states on free atoms' orbitals, made orthogonal by Löwdin's method, and our own script averages over energy, so counts and shares are approximate.", "A shell's centre is the mean energy of the middle 80% of its filled states, over all its element's atoms, and its marks are the means around their 10% and 90% points. Its count includes its share of the bonds, so a formally empty shell has one too.", "Energies are from the Fermi level, and states are counted down to −17 eV. A shell may have gaps between its marks, so its centre is a mean and needn't be a level. Weight in a distant band can pull a mark far out, and the centre too.", "Densities of states are of both spins, and are converged to about 5%, except beside narrow peaks and in dips. Those at the Fermi level are averaged over about 0.1 eV, so beside a steep edge they take in its tail.", "The rest of the states lies in shells that aren't named, such as most elements' outer s, or in no orbital, as between the atoms. Most metals' empty p shells aren't projected on, so their neighbours' counts and shares take in part of that weight.", "The d shell of Sc is wide enough to take in part of the neighbours' states, so its weight in the filled states and at the Fermi level can be too high.", "These states are calculated without spin–orbit coupling, which would split In 5p."], "caution": "The crystal's structure or ground state is in some doubt; see the notes after the results.", "structure": {"cell": {"a": 6.114, "b": 7.853, "c": 7.892, "alpha": 118.36, "beta": 95.38, "gamma": 95.92}, "sites": [["Sc", "2i", 0.0311, 0.2567, 0.4254], ["Sc", "2i", 0.2129, 0.4598, 0.1865], ["Sc", "2i", 0.2982, 0.5831, 0.8603], ["Sc", "2i", 0.428, 0.1381, 0.7158], ["Zr", "2i", 0.2542, 0.0199, 0.0143], ["In", "2i", 0.0465, 0.8166, 0.2266], ["In", "2i", 0.4723, 0.7117, 0.5857]], "relaxed_in": "r²SCAN", "starting_structure": "a calculated one from the Alexandria database"}, "values": {"filled_shells": {"Sc 3d": {"electrons_per_atom": 1.8, "centre_eV": -1.09, "lower_mark_eV": -3.4, "upper_mark_eV": -0.2}, "Zr 4d": {"electrons_per_atom": 3.2, "centre_eV": -1.16, "lower_mark_eV": -3.2, "upper_mark_eV": -0.3}, "In 5s": {"electrons_per_atom": 1.2, "centre_eV": -5.85, "lower_mark_eV": -7.2, "upper_mark_eV": -3.1}, "In 5p": {"electrons_per_atom": 2.7, "centre_eV": -2.0, "lower_mark_eV": -4.2, "upper_mark_eV": -0.6}}, "states_at_the_fermi_level_per_eV_per_atom": 0.67, "mean_states_per_eV_per_atom_in_ranges_from_the_fermi_level": {"−1.5 to 0 eV": 0.98, "−0.3 to 0 eV": 0.87, "0 to 0.3 eV": 0.86, "0 to 1.5 eV": 1.06}, "shares_at_the_fermi_level_percent": {"Sc 3d": 62, "Zr 4d": 18, "In 5p": 10, "In 5s": 1, "the rest": 9}, "states_at_the_fermi_level_per_eV_per_atom_of_its_element": {"Sc 3d": 0.72, "Zr 4d": 0.85, "In 5s": 0.015, "In 5p": 0.24}}, "ground_state": {"method": "r²SCAN", "program": "our DFT code", "energy_above_hull_meV_per_atom": 101, "magnetic_order": "antiferromagnetic", "kind_of_order_is_decided_in_this_method": false}, "notes_on_the_results": {"notes": ["Within 1.5 eV of the Fermi level the density of states, per eV and atom and averaged over about 0.1 eV, is highest (1.29) at −0.50 eV. Within 1.5 eV of the Fermi level it is lowest (0.67) at the Fermi level.", "The remaining notes are on the crystal's structure and ground state.", "The crystal's relaxation moved far from the starting structure.", "The magnetic order is undecided, since the lowest states are too close to rank with confidence. DFT often gives a metal weak moments that the real one lacks, so this one's may not be real."]}, "run_times": {"this_property": ["Our DFT code, r²SCAN single point with density of states (28 atoms, 90 k-points, 495-point k-mesh for the density of states, spin-polarised): 6.7 min on 16 vCPUs (AMD EPYC)."]}}